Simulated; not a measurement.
{"formula": "Ca2Pd4Sn3As", "space_group": "P-4m2", "property": "electric field gradients and quadrupole couplings", "method": {"name": "r²SCAN", "program": "dft", "known_error": "In our tests on 74 crystals, 83 quadrupole couplings of various elements lay typically 10% from the measured ones, and within 25% four times in five, though small ones can be far off."}, "notes": ["The gradients are for atoms at rest. Vzz is the tensor's principal value of largest size. A coupling is the size of eQVzz/h, for the isotope's tabulated quadrupole moment Q (Stone, IAEA, INDC(NDS)-0833, 2021). A site's number counts its element's sites in the structure's order.", "Spin–orbit coupling is left out, which can move the gradients at and beside Sn. In our tests it moved some heavy elements' by next to nothing, and Bi's in Bi₂Se₃ by over half."], "caution": "Some of these results are doubtful; see the notes after them.", "structure": {"cell": {"a": 4.515, "c": 10.669}, "sites": [["Ca", "2g", 0, 0.5, 0.253], ["Pd", "1a", 0, 0, 0], ["Pd", "1b", 0.5, 0.5, 0], ["Pd", "2g", 0, 0.5, 0.6274], ["Sn", "1c", 0.5, 0.5, 0.5], ["Sn", "2g", 0, 0.5, 0.8717], ["As", "1d", 0, 0, 0.5]], "relaxed_in": "r²SCAN", "starting_structure": "a guess, made by putting other elements into a known structure and scaling its cell"}, "values": {"sites": {"Ca": {"Vzz_1e21_V_per_m2": -0.63, "asymmetry": 0.88, "isotope": "43Ca", "quadrupole_coupling_size_MHz": 0.625, "highest_NQR_line_MHz": 0.123}, "Pd1": {"Vzz_1e21_V_per_m2": null}, "Pd2": {"Vzz_1e21_V_per_m2": null}, "Pd3": {"Vzz_1e21_V_per_m2": null}, "Sn1": {"Vzz_1e21_V_per_m2": -18.3, "asymmetry": 0.0}, "Sn2": {"Vzz_1e21_V_per_m2": -1.46, "asymmetry": 0.45}, "As": {"Vzz_1e21_V_per_m2": -9.11, "asymmetry": 0.0, "Vzz_axis": "along c", "isotope": "75As", "quadrupole_coupling_size_MHz": 68.5, "highest_NQR_line_MHz": 34.2}}}, "ground_state": {"method": "r²SCAN", "program": "dft", "energy_above_hull_meV_per_atom": 108, "magnetic_order": "none"}, "notes_on_the_results": {"notes": ["In 10²¹ V/m², Vzz comes out as +2.72 (asymmetry 0.00) at Pd1, +2.95 (asymmetry 0.00) at Pd2 and +2.47 (asymmetry 0.04) at Pd3. That isn't given as a value, since it's what is left of large parts that cancel, on which our codes have disagreed.", "By Löwdin's projections, As's p orbital along the axis of Vzz holds 1.34 electrons, and the two across it 1.14 each on average. These counts move charge from anions to cations, so they compare only between sites with like neighbours, and to about 0.03 electron. In our tests an imbalance of under 0.2 electron followed the gradient poorly.", "At Ca, Sn1 and Sn2, a coarser mesh of k-points may change the gradient by up to a quarter, or by 0.04 × 10²¹ V/m² where it is small.", "Where the asymmetry is near 1, Vzz's sign and axis say little."]}, "run_times": {"this_property": ["r²SCAN single point with electric field gradients (10 atoms, 1,800 k-points): 41 s on 16 vCPUs (AMD EPYC).", "r²SCAN single point with electric field gradients (10 atoms, 800 k-points): 67 s on 4 vCPUs (AMD EPYC).", "r²SCAN single point (10 atoms, 384 k-points): 58 s on 4 vCPUs (AMD EPYC).", "Together these used 19 vCPU-minutes."]}}